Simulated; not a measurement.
{"formula": "Cu2PdF8", "space_group": "C2/m", "property": "band gap and magnetic moments under pressure", "method": {"name": "r²SCAN+rVV10, from cells of slightly less and more volume with the shape and atoms relaxed, at 0 K", "program": "dft", "known_error": "In our tests of r²SCAN on nine mostly stiff crystals without moments, the gap's dE/d ln V was on average 1.0 eV from the measured one and its dE/dP 7 meV per GPa, though a soft crystal's error per GPa can be many times that, and those tests say nothing of a magnet's slopes."}, "notes": ["Its molecules, chains or layers are only weakly bound to one another, so the modulus, and any slope per GPa, is rough.", "The remaining notes are on the crystal's structure and ground state.", "Without a U, the gap in r²SCAN+rVV10 of a compound with moments on an open d shell can be several times too narrow.", "r²SCAN+rVV10 can choose the wrong magnetic order, or give one to a crystal that really has none."], "caution": "Some of these results are doubtful; see the notes after them.", "values": {"gap_slope_with_pressure_meV_per_GPa": -18.1, "gap_slope_with_log_volume_eV": 0.7, "least_direct_gap_slope_with_log_volume_eV": null, "log_moment_slope_with_log_volume": -0.16, "hydrostatic_bulk_modulus_GPa": 38.8}, "structure": {"cell": {"a": 7.89, "b": 7.025, "c": 4.837, "beta": 102.39}, "sites": [["Cu", "4i", 0.3223, 0, 0.5266], ["Pd", "2a", 0, 0, 0], ["F", "4i", 0.1909, 0, 0.8089], ["F", "4i", 0.4485, 0, 0.2451], ["F", "8j", 0.1302, 0.1748, 0.2747]], "relaxed_in": "r²SCAN+rVV10", "starting_structure": "a calculated one from the Alexandria database"}, "ground_state": {"method": "r²SCAN+rVV10", "program": "dft", "energy_above_hull_meV_per_atom": 87, "band_gap_eV": 1.09, "magnetic_order": "antiferromagnetic"}, "notes_on_the_results": {"notes": ["With 2% less and more volume (steps of 0.02 in ln V), and the shape and atoms relaxed, in the same magnetic order, the pressure changes by +0.85 and −0.70 GPa, which is a bulk modulus of 38.8 GPa. Each 1% of volume changes a by −0.20%, b by 0.84% and c by 0.30%, and the angles too.", "The r²SCAN+rVV10 gap changes by −14 meV when squeezed and by +14 meV when stretched, so dE/d ln V is 0.70 eV and dE/dP is −18.1 meV per GPa.", "The least direct gap changes by −40 meV when squeezed and by +10 meV when stretched. Those make no single slope. The squeezed side alone gives a dE/d ln V of 1.99 eV and the stretched side 0.52, and neither counts as a result.", "The integral of the spin density's size, which is 0.19 μB per atom, changes by +0.36% when squeezed and by −0.30% when stretched, so d ln m/d ln V is −0.16.", "Its elastic constants didn't settle whether the structure is mechanically stable, and these results are for it with its symmetry kept.", "A slope of under 1 eV in the volume is within the method's error, so even its sign is unsure.", "The remaining notes are on the crystal's structure and ground state.", "Another structure of this formula, one built by analogy with a form of PdAu₂F₈, in space group P2_1/c, lies 56 meV per atom below the crystal."]}, "run_times": {"this_property": ["r²SCAN+rVV10 relaxation in a fixed cell, 7 runs (22 atoms, 147 k-points, spin-polarised): from 23 s (2 steps) to 91 s (5 steps) on 16 vCPUs, summing to 6.3 min.", "r²SCAN+rVV10 single point with band energies, 3 runs (22 atoms, 147 k-points, bands at 53 k-points, spin-polarised): 22 to 39 s each on 16 vCPUs, summing to 88 s.", "Together these used 2.1 vCPU-hours."]}}